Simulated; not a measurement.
{"formula": "Zn2InTaN4", "space_group": "Pmn2_1", "property": "surface energy and band edges", "of": {"face": "(1 1 0)", "termination": "In, with N at 0.11 Å beneath it as cut"}, "method": {"name": "r²SCAN on a slab, with HSE06 for the band edges that are marked so", "program": "dft", "known_error": "In our tests on ten faces, ionisation energies were on average 0.4 eV off in HSE06 and 0.8 in r²SCAN, and up to 1.1 and 1.7 too low (MgO), and seven faces' affinities 0.3 and 0.4 eV off on average, and up to 0.9 and 1.2; the surface energy is untested."}, "notes": ["The band edges are the crystal's own, and leave out the face's states in the gap.", "The cut breaks 8.3 Zn–N (2.03 to 2.07 Å) and 4.1 In–N (2.14 Å) bonds per nm², for the two new faces together.", "The slab is bare and stoichiometric. A learned potential (PET-OMat) chose its cut and starting positions, from which r²SCAN relaxed it, with its middle held. A reconstruction may have been missed.", "The values leave out spin–orbit coupling.", "The remaining notes are on the crystal's structure and ground state.", "The gap in r²SCAN is typically 20 to 30% too narrow, by our tests."], "structure": {"cell": {"a": 6.777, "b": 5.769, "c": 5.419}, "sites": [["Zn", "4b", 0.249, 0.1678, 0], ["In", "2a", 0, 0.3282, 0.4992], ["Ta", "2a", 0, 0.6768, 0.0015], ["N", "2a", 0, 0.3522, 0.8986], ["N", "2a", 0, 0.6815, 0.3596], ["N", "4b", 0.2342, 0.8355, 0.8777]], "relaxed_in": "r²SCAN", "starting_structure": "a calculated one from the Alexandria database", "slab": {"atoms": 80, "thickness_A": 22.0, "surface_cell": {"a": 5.42, "b": 8.9, "gamma": 90.0}}}, "values": {"surface_energy_J_per_m2": 1.24, "ionisation_energy_eV": 5.4, "electron_affinity_eV": 3.26, "ionisation_energy_hse06_eV": 5.83, "electron_affinity_hse06_eV": 2.88, "gap_at_face_eV": 1.99, "empty_surface_states_below_conduction_bottom_eV": 0.15, "tensile_surface_stress_averaged_over_directions_N_per_m": -0.9, "outer_atoms_move_out_from_slab_middle_A": {"In": -0.18}}, "ground_state": {"method": "r²SCAN", "program": "dft", "energy_above_hull_meV_per_atom": 0, "magnetic_order": "none"}, "run_times": {"this_property": ["The learned potential PET-OMat, first guess at the structure, which DFT may not use (16 atoms): 9 s on 4 vCPUs (AMD EPYC).", "The learned potential PET-OMat, screening and relaxations of candidate slabs, 3 runs (at most 128 atoms): from 2.0 min (1 face) to 7.8 min (13 faces) on 16 vCPUs (AMD EPYC), summing to 12 min.", "r²SCAN relaxation in a fixed cell, 6 runs (cell with vacuum): from 21 s (32 atoms, 9 k-points, 5 steps) to 47 s (96 atoms, 6 k-points, 4 steps) on 16 vCPUs, summing to 3.3 min.", "r²SCAN single point, 7 runs: from 12 s (16 atoms, 72 k-points) to 45 s (48 atoms, 12 k-points, cell with vacuum) on 4 vCPUs (AMD EPYC), summing to 2.8 min.", "r²SCAN single point, 5 runs (cell with vacuum): from 13 s (64 atoms, 3 k-points) to 38 s (96 atoms, 8 k-points) on 16 vCPUs (AMD EPYC), summing to 2.3 min.", "r²SCAN single point with band energies, 3 runs (cell with vacuum): from 66 s (48 atoms, 12 k-points, bands at 22 k-points) to 2.2 min (80 atoms, 12 k-points, bands at 22 k-points) on 16 vCPUs, summing to 5.3 min.", "r²SCAN single point with band energies, 2 runs (16 atoms, bands at 1 k-point): 12 s (36 k-points) and 15 s (54 k-points) on 4 vCPUs (Intel Xeon).", "HSE06 single point with band energies (16 atoms, 54 k-points, bands at 2 k-points): 19 s on 16 vCPUs (AMD EPYC).", "HSE06 single point, 3 runs (cell with vacuum): from 45 s (32 atoms, 6 k-points) to 1.9 min (64 atoms, 3 k-points) on 16 vCPUs (AMD EPYC), summing to 3.9 min.", "Together these used 7.5 vCPU-hours.", "These runs were for 3 cuts of its faces together."]}}